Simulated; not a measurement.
{"defect": "a vacancy of O", "place": "4.6 Å from the electrode's outer plane at interface 1, in the monoclinic ZrO₂", "stack": "monoclinic ZrO₂(010) between TiN(001) electrodes", "series": ["A vacancy of O (3-fold in the interior), in a stack of monoclinic ZrO₂(010) between TiN(001) electrodes, by its depth"], "model": "The clean cell has 288 atoms and an area of 108 Å², with sides of 10.7 and 10.8 Å. It repeats the electrode and the oxide with no vacuum, so it's a shorted capacitor with two interfaces, whose outer planes of metal are 21.6 Å apart. The electrode is 5 atomic planes of rock-salt TiN(001). It's strained by +3.3% and −2.3% in the plane, to fit the oxide, which has r²SCAN's lattice. The oxide has its exact formula, with no further oxygen for the electrode. From interface 1 to 2, its planes of 8 cations have 12, 12, 16, 16, 16, 16, 13 and 11 O atoms before, between and after them. The electrode has drawn O outwards, so that the oxide's outer layers are rebuilt and have O vacancies of their own. The learned potential PET-MAD annealed its faces from 2200 K, with springs that kept the electrode whole and the layers from mixing. r²SCAN took the lowest of 3 such stacks, tried 14 local disturbances on it (none of the last round lowered it by over 0.06 eV), and relaxed its atoms and period. It is one model, and a real interface has many structures. This stack's scavenging energies on an inner site of N are for the electrode's middle plane. ", "method": "Plane-wave PAW DFT, with waves that fade out about a cutoff of 510 eV and end at 561, a shifted 2×2×1 k-mesh and 0.2 eV of Gaussian smearing, extrapolated to none. The meta-GGA r²SCAN and the screened hybrid HSE06 each relaxed all the atoms, and the meta-GGA LAK is a single point on r²SCAN's structures. Each functional's last run had a search for lower electronic states, and a free spin unless a note says otherwise. A hybrid gives the oxide the widest gap of these, and is the least suited to the metal. The learned potential PET-MAD relaxed 9 starts at this site. r²SCAN relaxed 3 of the resulting forms and the unrelaxed site, and then the lowest with its ions moved as for a higher and a lower charge. HSE06 began from r²SCAN's lowest, from any near rival of another charge, from the unrelaxed site, and with those moves if a level lay near the Fermi level. Before r²SCAN's lowest form was chosen, another learned potential relaxed 64 distortions of the best so far, and r²SCAN relaxed 2 of the new forms that it gave. The lattice is the clean stack's. Every formation energy includes r²SCAN's step to a 4×4×1 mesh, which is −0.02 eV. The oxide's band edges are its bulk's in the same functional, lined up by the potential at its inner atoms. The cell is neutral, so any charge on the defect comes from the electrodes, whose Fermi level sets it. Every value is for this cell's 9.2 × 10¹³ defects per cm², with no correction to a lone defect. Inside the oxide that density favours smaller charges, lowers a positive defect's levels and raises a negative one's. No value has vibrations or temperature.", "known_errors": "Against 10 measured barriers for electrons, in stacks with stoichiometric interfaces, HSE06 was 1.34 eV off on average (42% of their size), mostly too low. That failed our check, as it did no better between like cases than predicting no change. Against 8 measured barriers for electrons, in stacks with oxidised interfaces, HSE06 was 0.80 eV off on average (25% of their size), mostly too low. That failed our check, as it did no better between like cases than predicting no change. A defect's shift of the barrier had the measured sign in 9 of 9 cases in HSE06, as a median over sites, though 7 of those medians were under 0.1 eV. No formation energy or size of a shift was checked. Where this model's barriers differ from a real gate's, a defect inside the oxide can take another charge there, and its energy differs by about its charge times that. In r²SCAN, doubling the cell's area (at one k-point) lowered the formation energies of charged defects inside the oxide by 0.07 to 0.21 eV in HfO₂ (four cases, averaging 3.5% of their mean size) and by 0.4 to 0.5 eV in SiO₂ (three, 23%). It moved two in amorphous Al₂O₃ by −0.1 and +0.7 eV, the second of which had rebuilt the small cell's glass, and two at an interface by up to 0.06 eV. A harder search, from other random starts, agreed within 0.02 eV in 22 of 23 sampled cases, and lowered one O vacancy in a glass by 1.4 eV (23%). Both used only PET-MAD. Further starts from another learned potential lowered 5 of 50 cases by over 0.1 eV, by a median of 0.4 eV (19%) and up to 4.8, and the method says whether this case had those. No search annealed, so a lower form can still be missed, above all in a glass.", "notes": ["In r²SCAN Zr133 has left its site, 2.8 Å from the electrode's outer plane at interface 1, for a place 2.2 Å away and 2.2 Å from the electrode's outer plane at interface 1. So the values are of the defect together with that rearrangement."], "conventions": "A formation energy exchanges atoms with O₂ molecules. Edges and peaks count from the Fermi level, and the near atoms' places from the defect, with z rising through the oxide from interface 1 to 2. The barrier runs from the Fermi level to the oxide's conduction edge, and HSE06's is for its own relaxed stack. The bands' shift fades towards a far electrode because the two are shorted. A peak is one in the density of Kohn–Sham states on the oxide's atoms near the defect, between −5 and +2.8 eV, and isn't a charge transition level. An orbital of both spins that lay wholly on those atoms would count as two states. The defect's charge state counts from the clean site, and is inferred from the count of electrons, the spin and the electrode's gain of Bader electrons, where those agree. Other charge states are given if they were found within 0.7 eV in r²SCAN, or 0.35 in HSE06. The electrode's gain is a tenth to four fifths of the charge, since the oxide's polarisation offsets part of it, and its outer layer can take part. The energy of moving this site's O atom elsewhere is the vacancy's formation energy plus that of the O in its new place, in a separate cell with r²SCAN's structure, so the two don't interact. A negative scavenging energy means that the electrode's interior would take it. An O that is added at the interface often takes another's site and pushes that one along it or into the oxide, so its energy depends on this model's structure.", "the_site_in_the_clean_stack_in_r²SCAN": [{"atom": "O147", "bonds_angstrom": ["Zr 2.12", "Zr 2.14", "Zr 2.21"], "bader_charge": -1.35}], "formation_energy_eV": {"HSE06": 5.44, "LAK": 5.96, "r²SCAN": 5.79}, "inferred_charge_state": {"HSE06": "+2", "LAK": "+1", "r²SCAN": "+1"}, "other_charge_states_found_eV_higher": {"HSE06": {"+1": 0.13}}, "scavenging_energies_eV": {"on an inner site of the electrode's N in its middle plane, which is pushed towards the interface or into it": {"HSE06": 7.03, "LAK": 7.59, "r²SCAN": 7.27}, "in a vacancy of N that the electrode already has": {"HSE06": 1.46, "LAK": 1.49, "r²SCAN": 1.21}}, "electron_barrier_of_the_clean_interface_eV": {"HSE06": 0.67, "LAK": 0.39, "r²SCAN": 0.38}, "agreement_of_the_functionals": {"formation_energy": "the same sign in all, with a spread of 0.52 eV, or 9% of its mean size"}, "relaxed_structure": {"HSE06": {"bonds_angstrom": {"Zr133": {"O125": 1.97, "O139": 2.13, "O138": 2.15, "N109": 2.16, "O143": 2.19, "O121": 2.27}, "Zr153": {"O144": 1.96, "O161": 2.08, "O146": 2.11, "O165": 2.13, "O170": 2.19, "O141": 2.22}, "Zr158": {"O150": 2.04, "O173": 2.05, "O140": 2.05, "O172": 2.07, "O167": 2.15, "O162": 2.32}}, "distances_across_the_vacancy_angstrom": {"Zr133–Zr153": {"now": 5.67, "clean": 3.46}, "Zr133–Zr158": {"now": 5.41, "clean": 3.85}, "Zr153–Zr158": {"now": 4.52, "clean": 3.86}}, "new_bonds_between_host_atoms_angstrom": {"N109–Zr133": 2.16, "N116–Zr134": 2.87, "O121–Zr133": 2.27, "O122–Zr134": 2.39, "Zr133–O138": 2.15, "Zr134–O137": 2.28}, "broken_bonds_angstrom": {"N108–Zr133": 3.52, "Zr133–O137": 4.74, "Zr133–O145": 4.3, "Zr133–O146": 3.98, "Zr134–O148": 3.08}, "largest_move_of_a_host_atom_angstrom": {"within 5 Å": 2.25, "beyond": 0.38}, "near_atoms_angstrom": {"O173": [-0.4, 0.37, 2.4], "Zr158": [-1.27, 1.8, 1.22], "Zr153": [1.99, -1.31, 0.87], "O140": [0.21, 2.55, 0.01], "O146": [0.7, -2.57, -0.23], "O141": [2.69, 0.41, -0.35], "O145": [-0.05, 1.44, -2.53], "O143": [-2.21, -2.02, -0.22], "Zr129": [1.86, 1.08, -2.34], "O165": [0.65, -2.19, 2.28], "O161": [2.4, 0.29, 2.13], "O137": [2.04, -1.04, -2.44], "O150": [-2.6, 2.26, -0.26], "O125": [-2.41, -0.06, -2.48], "Zr159": [-0.85, -3.31, 1.0], "O162": [-3.06, 0.44, 1.78], "Zr136": [-2.04, 2.01, -2.33], "O167": [0.04, 2.97, 2.46], "O139": [-0.67, -2.91, -2.52], "O144": [3.39, -2.21, -0.15], "Zr133": [-2.6, -2.02, -2.38], "O172": [-2.63, 2.96, 2.27], "O170": [3.28, -2.28, 2.35], "O138": [-4.74, -1.92, -2.51], "N109": [-2.7, -2.26, -4.53], "O121": [-3.12, -4.23, -2.41]}}, "r²SCAN": {"bonds_angstrom": {"Zr133": {"O125": 1.97, "O139": 2.14, "O143": 2.15, "O138": 2.15, "N109": 2.18, "O121": 2.27}, "Zr153": {"O144": 2.01, "O161": 2.07, "O165": 2.14, "O146": 2.16, "O141": 2.23, "O170": 2.3}, "Zr158": {"O173": 2.06, "O150": 2.07, "O140": 2.08, "O172": 2.17, "O167": 2.18, "O162": 2.35}}, "distances_across_the_vacancy_angstrom": {"Zr133–Zr153": {"now": 5.51, "clean": 3.49}, "Zr133–Zr158": {"now": 5.31, "clean": 3.82}, "Zr153–Zr158": {"now": 4.27, "clean": 3.88}}, "new_bonds_between_host_atoms_angstrom": {"N109–Zr133": 2.18, "O121–Zr133": 2.27, "O122–Zr134": 2.43, "Zr133–O138": 2.15, "Zr134–O137": 2.33}, "broken_bonds_angstrom": {"N108–Zr133": 3.53, "Zr133–O137": 4.71, "Zr133–O145": 4.32, "Zr133–O146": 3.96, "Zr134–O148": 2.96}, "largest_move_of_a_host_atom_angstrom": {"within 5 Å": 2.23, "beyond": 0.28}}}, "other_minima_without_the_electronic_search": {"HSE06": [{"eV_higher": 0.13, "spin_in_the_oxide_muB": 1.0}, {"eV_higher": 0.72}], "r²SCAN": [{"eV_higher": 0.55, "spin_in_the_oxide_muB": 0.7}, {"eV_higher": 0.6}, {"eV_higher": 1.03, "spin_in_the_oxide_muB": 0.8}]}, "electrons": {"HSE06": {"oxide_edges_nearest_the_defect_in_the_clean_stack_eV": {"valence": -4.55, "conduction": 0.66}, "those_edges_as_the_layer_of_defects_shifts_them_eV": {"valence": -4.71, "conduction": 0.5}, "peaks_that_it_adds_in_that_gap": "none found", "bader_electrons_gained_by_the_electrode": 0.78, "bader_charges": {"Zr133": 2.54, "Zr153": 2.68, "Zr158": 2.66}, "their_changes_from_the_clean_stack": {"Zr133": -0.12, "Zr153": -0.04, "Zr158": -0.06}, "spin_on_the_near_atoms_muB": 0.0, "shift_of_the_oxide's_bands_eV_by_distance_from_that_interface": {"6 Å": -0.16, "9 Å": -0.18, "12 Å": -0.12, "14 Å": -0.09, "17 Å": -0.05}}, "LAK": {"oxide_edges_nearest_the_defect_in_the_clean_stack_eV": {"valence": -3.9, "conduction": 0.38}, "those_edges_as_the_layer_of_defects_shifts_them_eV": {"valence": -3.89, "conduction": 0.39}, "peaks_that_it_adds_in_that_gap": [{"eV": -0.49, "state": "filled", "states_on_the_near_atoms": 0.9, "mostly_on": ["Zr158", "Zr153"]}], "bader_electrons_gained_by_the_electrode": 0.45, "bader_charges": {"Zr133": 2.56, "Zr153": 2.46, "Zr158": 2.39}, "their_changes_from_the_clean_stack": {"Zr133": -0.08, "Zr153": -0.25, "Zr158": -0.31}, "spin_on_the_near_atoms_muB": 0.83, "shift_of_the_oxide's_bands_eV_by_distance_from_that_interface": {"6 Å": 0.01, "9 Å": -0.01, "12 Å": 0.0, "14 Å": 0.0, "17 Å": -0.01}}, "r²SCAN": {"oxide_edges_nearest_the_defect_in_the_clean_stack_eV": {"valence": -3.78, "conduction": 0.37}, "those_edges_as_the_layer_of_defects_shifts_them_eV": {"valence": -3.79, "conduction": 0.37}, "peaks_that_it_adds_in_that_gap": [{"eV": -0.34, "state": "filled", "states_on_the_near_atoms": 0.9, "mostly_on": ["Zr158", "Zr153"]}], "bader_electrons_gained_by_the_electrode": 0.44, "bader_charges": {"Zr133": 2.52, "Zr153": 2.44, "Zr158": 2.36}, "their_changes_from_the_clean_stack": {"Zr133": -0.09, "Zr153": -0.23, "Zr158": -0.31}, "spin_on_the_near_atoms_muB": 0.81, "shift_of_the_oxide's_bands_eV_by_distance_from_that_interface": {"6 Å": 0.0, "9 Å": -0.02, "12 Å": -0.01, "14 Å": -0.01, "17 Å": -0.01}}}, "run_times": ["search of the defect's forms with the learned potential PET-MAD, 5 runs (287 to 289 atoms): 121 to 548 s each on 16 vCPUs (AMD EPYC).", "relaxation with r²SCAN, 9 runs (287 to 288 atoms): 156 to 5,456 s each on 16 vCPUs (AMD EPYC, Intel Xeon).", "single point with r²SCAN, 10 runs (287 to 289 atoms): 542 to 1,052 s each on 32 vCPUs (AMD EPYC).", "relaxation with r²SCAN, 14 runs (288 to 289 atoms): 339 to 1,661 s each on 32 vCPUs (AMD EPYC, Intel Xeon).", "relaxations with a learned potential, and not DFT, 5 runs (287 to 289 atoms): 6 to 14 s each on one shared H100.", "relaxation with r²SCAN, 3 runs (287 to 288 atoms): 25 to 34 s each on one H100.", "single point with r²SCAN, 4 runs (287 atoms): 51 to 66 s each on one H100.", "single point with HSE06, 2 runs (288 atoms): 288 to 314 s each on one H200.", "relaxation with HSE06, 7 runs (287 to 288 atoms): 84 to 131 s each on one H100.", "single point with HSE06, 6 runs (287 to 289 atoms): 211 to 316 s each on one H100.", "single point with LAK, 4 runs (288 to 289 atoms): 755 to 1,252 s each on 32 vCPUs (AMD EPYC).", "single point with LAK, 3 runs (287 atoms): 61 to 71 s each on one H100.", "survey of an interstitial's places with the learned potential PET-MAD, 2 runs (289 atoms): 95 to 263 s each on 16 vCPUs (AMD EPYC).", "single point with PBEsol, 4 runs (288 to 289 atoms): 513 to 1,266 s each on 32 vCPUs (AMD EPYC).", "single point with r²SCAN (287 atoms): 2,370 s on 16 vCPUs (AMD EPYC).", "single point with LAK (287 atoms): 2,238 s on 16 vCPUs (AMD EPYC).", "single point with PBEsol (287 atoms): 1,407 s on 16 vCPUs (AMD EPYC)."]}